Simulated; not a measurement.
{"material": "amorphous Al₈₀P₂₀ oxide", "nominal_atomic_percent": {"Al": 29.63, "O": 62.96, "P": 7.41}, "how_its_cells_were_made": "The learned potential PET-MAD-S 1.6 cooled 6 melts of about 99 atoms (starting temperature 3200 to 3600 K) at 70 to 79 K/ps, with its pressure corrected to DFT's, to 45% of their starting temperature, and then to 300 K in a few ps. VASP, in r²SCAN+rVV10 without spin, then relaxed each glass's atoms and volume at 0 K. Springs kept the hot anions from pairing. So fast a quench leaves more disorder than a real glass has, and the composition may really crystallise or unmix.", "cell": "Number 1 of 6. One cell's values scatter about the glass's.", "atoms_in_the_cell": {"Al": 29, "O": 61, "P": 7}, "structure": {"method": "A learned potential's quench, last relaxed in r²SCAN+rVV10 by our DFT code.", "cubic_cell_side_angstrom": 10.478, "positions_angstrom": {"Al": [[0.03, 10.21, 9.61], [1.35, 8.92, 1.77], [6.03, 3.33, 5.04], [0.7, 3.83, 6.27], [5.38, 8.68, 1.58], [4.7, 2.65, 0.26], [1.67, 5.45, 9.09], [4.69, 0.67, 5.57], [5.94, 9.09, 6.93], [3.84, 0.25, 1.08], [7.69, 8.74, 9.89], [3.02, 7.01, 2.76], [8.3, 4.9, 4.5], [6.22, 1.11, 2.84], [0.48, 8.9, 4.21], [3.22, 4.89, 4.29], [3.79, 7.93, 5.66], [5.9, 0.52, 8.88], [2.56, 4.0, 1.44], [0.77, 2.97, 9.37], [2.66, 8.22, 10.16], [5.38, 5.96, 0.83], [1.43, 1.53, 1.37], [8.5, 4.71, 1.53], [4.53, 6.6, 8.44], [8.57, 9.41, 1.94], [0.21, 3.84, 3.66], [5.82, 3.99, 2.52], [7.78, 4.18, 7.38]], "O": [[1.72, 4.21, 4.87], [9.06, 5.47, 0.07], [8.32, 2.51, 7.22], [4.89, 0.92, 10.23], [2.16, 8.28, 6.37], [8.6, 2.95, 1.38], [7.06, 8.62, 1.08], [9.03, 9.66, 0.12], [4.08, 9.06, 0.44], [7.85, 6.63, 4.54], [5.57, 6.67, 9.79], [1.09, 1.37, 10.0], [8.44, 7.41, 9.09], [4.69, 9.4, 5.32], [6.55, 9.35, 8.71], [10.2, 1.02, 1.63], [5.86, 1.54, 4.53], [0.93, 0.01, 4.85], [3.6, 6.58, 4.58], [1.18, 4.1, 7.95], [4.27, 3.05, 9.0], [0.53, 9.25, 8.05], [6.36, 4.16, 8.42], [4.19, 5.08, 7.56], [5.41, 0.38, 7.18], [0.29, 6.5, 9.1], [2.64, 5.27, 2.66], [1.65, 4.22, 10.37], [1.16, 9.18, 0.01], [5.15, 10.29, 2.33], [7.17, 3.71, 3.64], [2.22, 7.42, 1.23], [9.43, 0.59, 8.4], [4.72, 4.04, 3.97], [8.94, 5.28, 8.01], [1.22, 3.12, 2.31], [5.03, 2.98, 6.57], [10.22, 9.02, 2.56], [9.78, 4.3, 5.35], [2.91, 6.65, 9.19], [0.89, 2.08, 6.19], [4.44, 4.41, 0.99], [7.96, 0.75, 2.43], [9.66, 8.22, 5.15], [9.59, 2.33, 3.65], [3.09, 1.36, 5.07], [3.16, 2.22, 1.08], [1.96, 8.29, 3.51], [9.46, 5.0, 2.97], [3.02, 9.11, 8.59], [7.79, 8.92, 3.56], [6.79, 5.19, 1.57], [7.09, 4.52, 5.86], [9.47, 2.89, 9.34], [7.37, 8.63, 6.01], [2.26, 0.04, 1.89], [4.87, 7.65, 7.09], [7.28, 1.57, 9.28], [5.78, 2.41, 1.74], [4.79, 7.1, 2.11], [2.27, 0.23, 7.0]], "P": [[9.12, 1.84, 2.29], [8.63, 1.85, 8.58], [1.94, 9.25, 7.55], [1.75, 0.95, 5.69], [8.15, 8.09, 4.81], [4.97, 3.8, 7.88], [9.28, 6.16, 9.21]]}}, "density": {"method": "The volume that VASP's r²SCAN+rVV10 gave after the learned potential's quench.", "known_error": "It was 4% from the measured density (root mean square) in 45 oxide glasses and dense films.", "g_per_cm3": 2.85}, "thermal_conductivity": {"method": "Calculated by the harmonic theory of Allen and Feldman, in r²SCAN+rVV10 without spin, by our plane-wave PAW DFT code. That relaxed the cell's atoms again at its volume, to 0.003 eV/Å, and found its force constants by perturbation theory, at 500 eV and Γ. They were interpolated to 4×4×4 wavevectors, with the long-ranged forces of the Born charges. A mode's diffusivity sums its couplings to the others by the heat flux, and we gave that sum's delta function a Gaussian's standard deviation of 1.6 meV, which is four spacings of the lower half of the modes. The modes have Bose–Einstein statistics, and the structure is frozen at every temperature. Anharmonicity, the long free paths of sound waves, any electrons' heat and a film's interfaces are left out.", "known_error": "It usually reads low, and it failed its check on films. For about 55 bulk oxide glasses at room temperature, it gave a median 0.8 of the measured value, and 0.65 to 1.1 for eight in ten. About a quarter of those were measured as diffusivities, which we multiplied by our own heat capacities. For 19 oxide and nitride films the median was 0.8 too, but that range was 0.5 to 1.6, and it predicted the changes between one laboratory's films no better than assuming none. In–Zn and In–Ga–Zn oxides read 0.45 to 0.75, and no oxide of Hf or Zr could be checked. Other temperatures are nearly unchecked, and the cold values can be much lower still, as Si₃N₄'s was at 100 K.", "at_300_k_w_per_m_k": 1.14, "along_x_y_and_z_at_300_k_w_per_m_k": [1.15, 1.11, 1.15], "by_temperature_w_per_m_k": {"100 K": 0.463, "150 K": 0.707, "200 K": 0.895, "250 K": 1.03, "300 K": 1.14, "400 K": 1.27, "500 K": 1.35, "600 K": 1.4}}, "dielectric_response": {"method": "Perturbation theory in r²SCAN+rVV10 by our DFT code, on a shifted 2×2×2 mesh, with the ions' part from the harmonic modes at Γ. One soft mode can dominate that part in a cell.", "known_error": "These weren't themselves checked against measurements. In 356 oxide cells both constants were a median 2% above those of a method in VASP, whose static constant erred by about 25% against measured oxides. That one was 1.6 to 1.8 times too high for five of nine films with much La or Zr, and only 0.4 to 0.6 of the four highest measured constants, those of Nb₂O₅, SrTa₂O₆, LaLuO₃ and a bismuth borate.", "electronic_dielectric_constant": 2.55, "static_dielectric_constant": 5.83, "mean_born_charges_e": {"Al": 2.75, "O": -1.71, "P": 3.5}}, "run_times": ["r²SCAN+rVV10 relaxation, perturbation theory with a field and Allen–Feldman sums in our DFT code (97 atoms): 328 s on 16 vCPUs (AMD EPYC)."]}